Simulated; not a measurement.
{"step": "HCOOH* → HCO* + OH*", "covered_by": "(EtCp)*, 3 in the cell, or 1.6 a nm²", "abbreviations": {"EtCp": "ethylcyclopentadienyl, C7H9"}, "face": "Ir(211)", "about": "Part of a network of reactions for the thermal atomic layer deposition of Ir on itself. The slab was cut from the crystal at rev-vdW-DF2's lattice (a = 3.859 Å), and is 8.5 Å thick, with its lowest 50% of atoms held. It has (111) terraces three atoms wide, between (100) steps. In rev-vdW-DF2's tests of this slab with Cl, CO and an adatom, a finer k-mesh than the energies' moved an energy of adsorption by up to 0.008 eV (0.4%), a wider cell (where the site was the same) by 0.009 eV (0.5%), and more held layers by 0.02 eV (1.2%), where the percentages are of those energies' mean size.", "method": "Plane-wave PAW DFT in our DFT code. rev-vdW-DF2 made the structures and vibrations, from starts that learned potentials proposed, and r²SCAN+rVV10, optB88-vdW and RPBE are single points on those structures. optB88-vdW is close kin to rev-vdW-DF2, so their agreement shows little. RPBE has no dispersion, so it binds large fragments too weakly, to the slab and to each other. A star marks what is adsorbed. Energies are electronic, with no zero-point energy unless they say so. PET-MAD ran with D3 dispersion. The slab is Ir120, with its lowest 60 atoms held, in a cell of 1.82 nm² by 25 Å, with a dipole correction. Its k-mesh is 2×2 shifted for structures and 2×2 shifted for energies, which are extrapolated from a Gaussian smearing of 0.2 eV. Each energy had a search for lower electronic states. rev-vdW-DF2's also tested for a magnet, and the other methods have spin only where it found one. In a bond or a structure the slab's atoms are marked (s) and the layer's (l), and z is from the slab's highest atom under the layer alone. Atoms count as bonded within 1.22 times the sum of their covalent radii plus 0.1 Å, and hollows of different stacking aren't told apart. Wavenumbers are with the slab held still, so by the reduced mass the stretch of a bond to one of its atoms is too low, by up to about half where that atom is much the lighter. The layer is held still too, so the stretch of a heavy atom's bond to one of its light atoms can be several times too low. The layer's copies are spectators, and whatever the equation names is added to them. Every structure has that same count, which stay whole on the slab but are arranged anew, and its energy is taken against the layer alone, as its own search arranged it, which needn't be the lowest way. What is added can squeeze the spectators into the rest of a small cell, which can cost more than on a wide face at this coverage. Only a metal atom that is added, bare or in a complex, may bond to spectators, and not if one of its ligands is their like. Any other bond to one counts as another species, and so as another step. Whether such a layer would form, or last at a process's temperature, isn't tested here. Each reactant and product is at its lowest found, in a cell of its own with the whole layer.", "the_layer_alone_in_rev-vdW-DF2": {"copies_by_their_bonds": {"C to 1 Ir (×5)": 2, "C to 1 Ir (×4)": 1}}, "search": "The learned potential PET-MAD began 18 scans and 40 guesses with the bonds half made, tried tops in 64 further arrangements of the spectators, and refined the lowest. DFT tried 3 of its lowest paths, and a lower one may exist. Moves between sites, of the spectators too, are taken to be faster than the step.", "known_errors": ["Against 15 barriers of small molecules on Ru, Rh, Ir and NiAl, derived from measurements (three are those of functionals that match molecular beams, one of them RPBE), the mean absolute error was 0.41 eV (46% of the mean size) in rev-vdW-DF2, 0.50 (55%) in r²SCAN+rVV10, 0.35 (39%) in optB88-vdW and 0.16 (18%) in RPBE. On average rev-vdW-DF2 put the 7 from the gas 0.56 eV (77%) too low, the 5 splittings on the surface 0.29 eV (31%) too low and the 3 recombinations 0.28 eV (22%) too high. In rev-vdW-DF2, 29 differences between them of over 0.2 eV (0.87 on average) were 58% off, and 86% had the right sign. So rev-vdW-DF2 missed our pass mark (0.2 eV and 25%, with differences under 50% off and 85% right in sign). RPBE met it. Trends between faces are barely tested. No measured case had a halogen, a precursor or a large ligand, or was on Mo or a silicide.", "That check is of clean faces. Among spectators only two values were checked, water's binding among O on Ru and CO's barrier to burning among O on Rh (with 0.44 of a layer, against the measured 0.5), and the mean absolute error was 0.18 eV (20% of the mean size) in rev-vdW-DF2, 0.33 (37%) in r²SCAN+rVV10, 0.18 (21%) in optB88-vdW and 0.27 (30%) in RPBE. These are too few for a pass.", "A lower arrangement may exist. A fragment that is no step's reactant has seldom had such a start.", "Of 161 random states and tops on covered faces, a search twice as long from another seed found one lower by over 0.1 eV for 29 (18%), by 1.12 eV at most, and only a higher one for 25. It found one for 1 of the 2 that had none.", "In 14 random cases with no spin in the narrower cells, VASP's r²SCAN+rVV10 gave the saddles' heights over their two ends within 0.008 eV of this program's on average (1.0% of their mean size), and 0.04 eV at worst."], "outcome": "The top is a saddle that was converged on DFT's forces, with a negative curvature along its mode. DFT relaxations from its two sides gave the structures before and after it. Those could stop at 0.05 eV/Å, so either may be a shelf and no true minimum.", "top_above_the_reactants_eV": {"covered": {"rev-vdW-DF2": 0.55, "r²SCAN+rVV10": 0.46, "optB88-vdW": 0.55, "RPBE": 0.87, "range": "0.41 eV, 67% of their mean size (0.09 eV without RPBE)"}, "clean": {"rev-vdW-DF2": 0.48, "r²SCAN+rVV10": 0.46, "optB88-vdW": 0.47, "RPBE": 0.7}}, "top_above_the_free_molecule_eV": {"covered": {"rev-vdW-DF2": -0.53, "r²SCAN+rVV10": -0.85, "optB88-vdW": -0.57, "RPBE": 0.56, "range": "1.41 eV, 225% of their mean size (0.32 eV without RPBE)", "signs": "differ, but only by RPBE's"}, "clean": {"rev-vdW-DF2": -0.63, "r²SCAN+rVV10": -0.89, "optB88-vdW": -0.65, "RPBE": 0.23}}, "top_above_the_products_eV": {"covered": {"rev-vdW-DF2": 1.4, "r²SCAN+rVV10": 1.44, "optB88-vdW": 1.39, "RPBE": 1.64, "range": "0.25 eV, 17% of their mean size (0.05 eV without RPBE)"}, "clean": {"rev-vdW-DF2": 1.37, "r²SCAN+rVV10": 1.49, "optB88-vdW": 1.36, "RPBE": 1.48}}, "reaction_energy_eV": {"covered": {"rev-vdW-DF2": -0.85, "r²SCAN+rVV10": -0.98, "optB88-vdW": -0.85, "RPBE": -0.77, "range": "0.21 eV, 24% of their mean size (0.13 eV without RPBE)", "signs": "agree"}, "clean": {"rev-vdW-DF2": -0.89, "r²SCAN+rVV10": -1.03, "optB88-vdW": -0.88, "RPBE": -0.78}}, "rise_of_the_top_from_the_clean_face_eV": {"rev-vdW-DF2": 0.1, "r²SCAN+rVV10": 0.04, "optB88-vdW": 0.08, "RPBE": 0.33, "range": "0.29 eV, 211% of their mean size (0.06 eV without RPBE)", "signs": "agree"}, "rates": {"about": "By transition-state theory, at kT/h over the highest in free energy of the top and the two sides, with no tunnelling, diffusion or count of equivalent paths. Where two fragments meet, a constant is per site, and is to be multiplied by both coverages. The adsorbate's atoms vibrate harmonically on a rigid slab, with imaginary modes and those under 50 cm⁻¹ raised to that, which understates the entropy of what is loosely bound. They leave out the layer's own vibrations and the entropy of its arrangements.", "°C": [200, 300, 400], "forward": {"rev-vdW-DF2_zero_point_change_to_the_top_eV": -0.07, "rev-vdW-DF2_prefactor_over_the_top_at_300_°C_per_s": "1.3e+12", "log10_rate_constant_per_s": {"rev-vdW-DF2": [6.8, 7.8, 8.5], "r²SCAN+rVV10": [7.8, 8.6, 9.2], "optB88-vdW": [6.9, 7.9, 8.6], "RPBE": [3.5, 5.0, 6.1], "range": [4.3, 3.6, 3.1], "range_without_RPBE": [1.0, 0.8, 0.7]}}, "backward": {"rev-vdW-DF2_zero_point_change_to_the_top_eV": -0.02, "rev-vdW-DF2_prefactor_over_the_top_at_300_°C_per_s": "3.5e+12", "log10_rate_constant_per_s": {"rev-vdW-DF2": [-2.2, 0.4, 2.2], "r²SCAN+rVV10": [-2.7, 0.0, 1.9], "optB88-vdW": [-2.2, 0.4, 2.3], "RPBE": [-4.8, -1.7, 0.4], "range": [2.6, 2.1, 1.9], "range_without_RPBE": [0.5, 0.4, 0.4]}}, "from_the_gas": {"about": "Of an ideal gas that is trapped at every collision, and then either leaves or takes this step, on 15 sites a nm². It assumes a free way to where the path begins, which may be a ready hole in the layer, so the real chance may be orders of magnitude lower.", "collisions_per_site_and_s_at_10_Pa": [12000.0, 11000.0, 10000.0], "log10_chance_per_collision_if_the_way_in_is_free": {"rev-vdW-DF2": [0.0, -0.1, -0.4], "r²SCAN+rVV10": [0.0, 0.0, 0.0], "optB88-vdW": [0.0, -0.1, -0.2], "RPBE": [-10.2, -9.1, -8.3], "range": [10.2, 9.1, 8.3], "range_without_RPBE": [0.0, 0.1, 0.4]}}}, "in_rev-vdW-DF2": {"apart": {"HCOOH*": "O to 1 Ir", "HCO*": "C to 1 Ir; O to 1 Ir", "OH*": "O to 2 Ir"}, "along_the_path": {"before": {"eV_against_the_top_on_the_structures_mesh": -0.44, "parting_C2–O4_Å": 1.41, "bonded": "O to 1 Ir; C to 1 Ir"}, "top": {"eV_against_the_top_on_the_structures_mesh": 0.0, "parting_C2–O4_Å": 2.31, "bonded": "O to 1 Ir (×2); C to 1 Ir"}, "after": {"eV_against_the_top_on_the_structures_mesh": -0.13, "parting_C2–O4_Å": 2.67, "bonded": "O to 1 Ir (×2); C to 2 Ir"}}, "at_the_top": {"bonds_to_the_slab_Å": {"O1–Ir(s)": [2.16], "C2–Ir(s)": [2.0], "O4–Ir(s)": [2.08]}, "own_bonds_Å": {"O1–C2": 1.25, "C2–H3": 1.11, "O4–H5": 0.98}, "bader_charge_e": -0.69, "bader_charges_e": {"O1": -1.06, "C2": 0.75, "H3": 0.07, "O4": -0.98, "H5": 0.52}, "work_function_eV": {"the_layer_alone": 4.12, "with_it": 4.18}, "wavenumbers_cm-1": "39i 117 186 228 247 279 364 440 602 807 865 1221 1419 2907 3615", "to_the_nearest_spectators_Å": ["O4–H(l) 2.15", "C2–H(l) 2.55", "H5–H(l) 4.12"], "structure_Å": "O1 0.00 0.00 1.55; C2 -0.23 1.21 1.32; H3 0.24 1.96 1.98; O4 -2.41 1.63 1.95; H5 -2.79 0.73 2.01; Ir(s) -1.06 -0.97 -0.06; Ir(s) -1.64 1.74 0.01; H(l) -3.61 3.41 2.08; H(l) 2.25 1.09 1.92; H(l) -4.34 -3.08 1.85"}}, "notes": ["Some of the clean face's values are from a cell of another width."], "doubts": ["The barrier to getting through the layer from the gas has no estimate here, and may be what limits this step."], "run_times": ["a search for a fragment's layers with the learned potential PET-MAD (280 atoms): 9,107 s on 16 vCPUs (Intel Xeon).", "anneals by molecular dynamics, and relaxations with a learned potential, and not DFT (168 atoms): 125 s on one shared H100.", "relaxations with a learned potential, and not DFT (168 atoms): 2 s on one shared H100.", "rev-vdW-DF2 relaxation of a slab in our DFT code, 4 runs (168 atoms): 484 to 1,137 s each on 16 vCPUs (AMD EPYC).", "rev-vdW-DF2 single point on a slab in our DFT code, with a search for lower electronic states, 4 runs (168 to 173 atoms): 85 to 1,514 s each on 16 vCPUs (AMD EPYC, Intel Xeon).", "a search for a fragment's poses with the learned potential PET-MAD (125 atoms): 1,403 s on 16 vCPUs (Intel Xeon).", "a search for a step's saddles with the learned potential PET-MAD, 2 runs (125 to 173 atoms): 869 to 2,575 s each on 16 vCPUs (AMD EPYC).", "a search for a fragment's poses among spectators with the learned potential PET-MAD (173 atoms): 1,139 s on 16 vCPUs (Intel Xeon).", "rev-vdW-DF2 search for a saddle and its ends in our DFT code, with the learned potential PET-MAD choosing the steps (173 atoms): 3,186 s on 16 vCPUs (AMD EPYC).", "r²SCAN+rVV10 single point on a slab in our DFT code, with a search for lower electronic states, 2 runs (168 to 173 atoms): 407 to 577 s each on 16 vCPUs (Intel Xeon).", "optB88-vdW single point on a slab in our DFT code, with a search for lower electronic states, 2 runs (168 to 173 atoms): 123 to 319 s each on 16 vCPUs (AMD EPYC, Intel Xeon).", "RPBE single point on a slab in our DFT code, with a search for lower electronic states, 2 runs (168 to 173 atoms): 70 to 91 s each on 16 vCPUs (AMD EPYC, Intel Xeon).", "rev-vdW-DF2 force constants of an adsorbate by finite differences in our DFT code (173 atoms): 1,220 s on 16 vCPUs (AMD EPYC)."]}